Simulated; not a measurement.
{"formula": "Pr5B2C5", "space_group": "P4/ncc", "property": "surface energy and work function", "of": {"face": "(1 0 1)", "termination": "C, with 2 Pr at 0.52 Å beneath it as cut"}, "method": {"name": "r²SCAN on a slab", "program": "our DFT code", "known_error": "In our r²SCAN tests, work functions were 0.2 eV too low on average and up to 0.7 (37 faces of 16 crystals), and five elements' mean surface energies within 21% of measurement; compounds' are untested."}, "notes": ["The surface stress is rough: in our test on one face of a metal, it went from 0.8 to 1.9 N/m with the mesh and the thickness.", "The cut isn't flat, but goes round some atoms.", "The cut breaks 19.6 Pr–C (2.56 to 2.93 Å), 18.0 Pr–Pr (3.59 to 3.84 Å) and 3.3 Pr–B (2.76 to 2.96 Å) bonds per nm², besides 3.3 Pr–B (3.49 Å) contacts, for the two new faces together.", "The slab is bare and stoichiometric. A learned potential (PET-OMat) chose its cut and starting positions, from which r²SCAN relaxed it, with its middle held. A reconstruction may have been missed, and no other thickness was tried.", "The remaining notes are on the crystal's structure and ground state.", "Pr is calculated as trivalent, with its 4f electrons held in the core, so their moment and levels are left out. Its PAW file is pslibrary's, regenerated with an added f projector that was set by agreement with VASP."], "caution": "Some of these results are doubtful; see the notes after them.", "structure": {"origin_choice": 2, "cell": {"a": 8.692, "c": 11.072}, "sites": [["Pr", "4c", 0.25, 0.25, 0.1441], ["Pr", "16g", 0.0361, 0.6571, 0.1015], ["B", "8f", 0.0939, 0.9061, 0.25], ["C", "4c", 0.25, 0.25, 0.405], ["C", "16g", 0.0506, 0.6455, 0.8707]], "relaxed_in": "r²SCAN", "starting_structure": "a measured one from the Crystallography Open Database", "slab": {"atoms": 96, "thickness_A": 13.7, "surface_cell": {"a": 8.69, "b": 14.08, "gamma": 90.0}}}, "values": {"surface_energy_J_per_m2": 1.23, "work_function_eV": 2.31, "tensile_surface_stress_averaged_over_directions_N_per_m": 0.1, "outer_atoms_move_out_from_slab_middle_A": {"C": -1.95}}, "ground_state": {"method": "r²SCAN", "program": "our DFT code", "energy_above_hull_meV_per_atom": 9, "magnetic_order_without_4f_moments": "none"}, "notes_on_the_results": {"notes": ["Those differ slightly, which adds to the error of any difference between the runs, and can by itself fail a check.", "Relaxing moves C atoms by up to 2.1 Å, so the values are of a face that has rearranged, and may no longer end as it was cut.", "The remaining notes are on the crystal's structure and ground state.", "Its volume ends 7% larger than in the measured structure from which it began, which is beyond the usual error."]}, "run_times": {"this_property": ["The learned potential PET-OMat, first guess at the structure, which DFT may not use (48 atoms): 14 s on 4 vCPUs (AMD EPYC).", "The learned potential PET-OMat, screening and relaxations of candidate slabs, 4 runs: from 3.1 min (at most 112 atoms, 1 face) to 19 min (at most 200 atoms, 8 faces) on 16 vCPUs (AMD EPYC), summing to 33 min.", "Our DFT code, r²SCAN relaxation in a fixed cell, 3 runs (cell with vacuum): from 59 s (48 atoms, 25 k-points, 7 steps) to 4.8 min (96 atoms, 15 k-points, 8 steps) on 16 vCPUs (Intel Xeon), summing to 8.0 min.", "Our DFT code, r²SCAN single point (48 atoms, 49 k-points, cell with vacuum): 2.1 min on 16 vCPUs (Intel Xeon).", "Our DFT code, r²SCAN single point, 5 runs: from 48 s (48 atoms, 294 k-points) to 4.7 min (96 atoms, 28 k-points, cell with vacuum) on 16 vCPUs (Intel Xeon), summing to 12 min.", "Together these used 15 vCPU-hours.", "These runs were for 3 cuts of its faces together."]}}